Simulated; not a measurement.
{"material": "amorphous B₂Ca₂O₅ on 4H-SiC", "family": "amorphous insulators on GaN and silicon carbide", "design": {"channel": "4H-SiC", "host": "B", "guest": "Ca", "share": 0.5, "nitrogen": 0}, "what": "one periodic stack of amorphous B₂Ca₂O₅ and 4H-SiC(0001), with two interfaces", "formula": "Ca26B26C120H24O77Si120", "method": "Quenched from the melt with the learned potential PET-MAD, and partly relaxed in r²SCAN with the channel's inner planes held. The barriers use this stack's line-up, HSE06 edges for the channel, and dielectric-dependent PBE0 edges for the vibrating glass. The channel is two mirrored halves, whose backs are capped with hydrogen and face each other across a gap.", "check_against_measurements": {"summary": "Barriers for holes were compared with 18 photoemission values from three groups, mostly of simple oxides on GaN. A change of insulator within one group's values was 0.63 eV off, against 1.03 eV for predicting no change, but among the metal oxides alone it was hardly better than predicting no change. Barriers for electrons failed the same check (1.6 eV off, no better than no change), and oxynitrides, the interface's own dipole and the other properties are unchecked.", "properties": {"barrier for holes": {"bar": "missed, with an error in a change of 0.63 eV, where 0.5 was allowed and predicting no change gives 1.03", "least_change_taken_as_resolved": "0.65 eV"}}, "failed": {"barrier for electrons": "an error in a change of 1.63 eV, against a bar of 0.50 and 1.60 for predicting no change"}}, "known_limit": "Against 12 measured cases on GaN and SiC, ten of this method's conduction edges were within about 0.8 eV, as often high as low. MgO's was about 3 eV too low, and that of an oxide of Al and Ti 1.5 eV too high. So a change in the barrier for electrons between insulators was no better than predicting none.", "caveats": ["By our own rule, a cell is partly crystallised if its cations' strongest Bragg peak is over half a perfect crystal's. Glassy ones have 0.15 to 0.4 of it, and some lie between.", "The hybrid's gaps of these glasses can miss those of real films by about 2 eV either way. Silica's is 9.9 eV against a measured 8.9 (Afanas'ev and Stesmans, 2000), and MgO's barriers on GaN are 2.3 eV for holes and 0.1 for electrons, against a measured 1.2 and 2.8 (Supardan and colleagues, 2019)."], "quench_ps": 13.8, "partly_crystallised": false, "strongest_bragg_peak_of_the_cations": 0.162, "barriers_ev": {"electrons": 1.422, "holes": 2.689}, "r2scan_gap_at_one_k_point_ev": 1.859, "largest_force_left_ev_angstrom": 0.113, "structure_from_learned_potential": {"lattice_angstrom": [[9.228, 5.328, 0.0], [-9.228, 5.328, 0.0], [0.0, 0.0, 54.48]], "sites_fractional": [["Si", 0.9947, 0.4958, 0.5043], ["Si", 0.1616, 0.8329, 0.5055], ["Si", 0.0012, 0.0013, 0.5044], ["Si", 0.1659, 0.3349, 0.505], ["Si", 0.336, 0.6685, 0.5051], ["Si", 0.3337, 0.1725, 0.5054], ["Si", 0.5086, 0.5104, 0.5021], ["Si", 0.6681, 0.8334, 0.5023], ["Si", 0.5003, 0.0062, 0.506], ["Si", 0.6659, 0.3369, 0.4946], ["Si", 0.8313, 0.6729, 0.502], ["Si", 0.8361, 0.1649, 0.5027], ["C", 0.1653, 0.6655, 0.4933], ["C", 0.3325, 0.0028, 0.4936], ["C", 0.1675, 0.1694, 0.4925], ["C", 0.3355, 0.5017, 0.4925], ["C", 0.5008, 0.8387, 0.4928], ["C", 0.4989, 0.3371, 0.4912], ["C", 0.6683, 0.6707, 0.4892], ["C", 0.8343, 0.9996, 0.4912], ["C", 0.6675, 0.1691, 0.4917], ["C", 0.8338, 0.5048, 0.4912], ["C", 0.0002, 0.8352, 0.4915], ["C", 0.0004, 0.3341, 0.4916], ["Si", 0.1669, 0.6665, 0.4579], ["Si", 0.3323, 0.9997, 0.4581], ["Si", 0.1665, 0.1667, 0.4577], ["Si", 0.3332, 0.5005, 0.4575], ["Si", 0.4993, 0.8342, 0.4576], ["Si", 0.4983, 0.3336, 0.456], ["Si", 0.6669, 0.6679, 0.4558], ["Si", 0.8341, 0.9998, 0.4569], ["Si", 0.6664, 0.1656, 0.4563], ["Si", 0.8347, 0.5019, 0.456], ["Si", 0.0005, 0.8344, 0.4571], ["Si", 0.0011, 0.3337, 0.4572], ["C", 0.1667, 0.5, 0.4453], ["C", 0.3333, 0.8333, 0.4453], ["C", 0.1667, 1.0, 0.4453], ["C", 0.3333, 0.3333, 0.4453], ["C", 0.5, 0.6667, 0.4453], ["C", 0.5, 0.1667, 0.4453], ["C", 0.6667, 0.5, 0.4453], ["C", 0.8333, 0.8333, 0.4453], ["C", 0.6667, 1.0, 0.4453], ["C", 0.8333, 0.3333, 0.4453], ["C", 0.0, 0.6667, 0.4453], ["C", 0.0, 0.1667, 0.4453], ["Si", 0.1667, 0.5, 0.4106], ["Si", 0.3333, 0.8333, 0.4106], ["Si", 0.1667, 1.0, 0.4106], ["Si", 0.3333, 0.3333, 0.4106], ["Si", 0.5, 0.6667, 0.4106], ["Si", 0.5, 0.1667, 0.4106], ["Si", 0.6667, 0.5, 0.4106], ["Si", 0.8333, 0.8333, 0.4106], ["Si", 0.6667, 1.0, 0.4106], ["Si", 0.8333, 0.3333, 0.4106], ["Si", 0.0, 0.6667, 0.4106], ["Si", 0.0, 0.1667, 0.4106], ["C", 0.1667, 0.6667, 0.399], ["C", 0.3333, 0.0, 0.399], ["C", 0.1667, 0.1667, 0.399], ["C", 0.3333, 0.5, 0.399], ["C", 0.5, 0.8333, 0.399], ["C", 0.5, 0.3333, 0.399], ["C", 0.6667, 0.6667, 0.399], ["C", 0.8333, 0.0, 0.399], ["C", 0.6667, 0.1667, 0.399], ["C", 0.8333, 0.5, 0.399], ["C", 0.0, 0.8333, 0.399], ["C", 0.0, 0.3333, 0.399], ["Si", 0.1667, 0.6667, 0.3644], ["Si", 0.3333, 0.0, 0.3644], ["Si", 0.1667, 0.1667, 0.3644], ["Si", 0.3333, 0.5, 0.3644], ["Si", 0.5, 0.8333, 0.3644], ["Si", 0.5, 0.3333, 0.3644], ["Si", 0.6667, 0.6667, 0.3644], ["Si", 0.8333, 0.0, 0.3644], ["Si", 0.6667, 0.1667, 0.3644], ["Si", 0.8333, 0.5, 0.3644], ["Si", 0.0, 0.8333, 0.3644], ["Si", 0.0, 0.3333, 0.3644], ["C", 1.0, 0.5, 0.3529], ["C", 0.1667, 0.8333, 0.3529], ["C", 0.0, 0.0, 0.3529], ["C", 0.1667, 0.3333, 0.3529], ["C", 0.3333, 0.6667, 0.3529], ["C", 0.3333, 0.1667, 0.3529], ["C", 0.5, 0.5, 0.3529], ["C", 0.6667, 0.8333, 0.3529], ["C", 0.5, 1.0, 0.3529], ["C", 0.6667, 0.3333, 0.3529], ["C", 0.8333, 0.6667, 0.3529], ["C", 0.8333, 0.1667, 0.3529], ["Si", 1.0, 0.5, 0.3181], ["Si", 0.1667, 0.8333, 0.3181], ["Si", 0.0, 0.0, 0.3181], ["Si", 0.1667, 0.3333, 0.3181], ["Si", 0.3333, 0.6667, 0.3181], ["Si", 0.3333, 0.1667, 0.3181], ["Si", 0.5, 0.5, 0.3181], ["Si", 0.6667, 0.8333, 0.3181], ["Si", 0.5, 1.0, 0.3181], ["Si", 0.6667, 0.3333, 0.3181], ["Si", 0.8333, 0.6667, 0.3181], ["Si", 0.8333, 0.1667, 0.3181], ["C", 0.1667, 0.6667, 0.3066], ["C", 0.3333, 0.0, 0.3066], ["C", 0.1667, 0.1667, 0.3066], ["C", 0.3333, 0.5, 0.3066], ["C", 0.5, 0.8333, 0.3066], ["C", 0.5, 0.3333, 0.3066], ["C", 0.6667, 0.6667, 0.3066], ["C", 0.8333, 0.0, 0.3066], ["C", 0.6667, 0.1667, 0.3066], ["C", 0.8333, 0.5, 0.3066], ["C", 0.0, 0.8333, 0.3066], ["C", 0.0, 0.3333, 0.3066], ["H", 0.1667, 0.6667, 0.2869], ["H", 0.3333, 0.0, 0.2869], ["H", 0.1667, 0.1667, 0.2869], ["H", 0.3333, 0.5, 0.2869], ["H", 0.5, 0.8333, 0.2869], ["H", 0.5, 0.3333, 0.2869], ["H", 0.6667, 0.6667, 0.2869], ["H", 0.8333, 0.0, 0.2869], ["H", 0.6667, 0.1667, 0.2869], ["H", 0.8333, 0.5, 0.2869], ["H", 0.0, 0.8333, 0.2869], ["H", 0.0, 0.3333, 0.2869], ["Si", 0.9971, 0.4964, 0.9989], ["Si", 0.1669, 0.8316, 0.9979], ["Si", 0.0009, 0.0005, 0.9981], ["Si", 0.1691, 0.3388, 0.9998], ["Si", 0.3268, 0.6606, 0.0002], ["Si", 0.3379, 0.1726, 0.0004], ["Si", 0.5035, 0.5071, 0.0012], ["Si", 0.6677, 0.8299, 0.0001], ["Si", 0.4999, 0.0006, 0.0063], ["Si", 0.664, 0.3347, 0.0005], ["Si", 0.837, 0.6678, 0.9999], ["Si", 0.8334, 0.1642, 0.9982], ["C", 0.1643, 0.6653, 0.0114], ["C", 0.333, 0.002, 0.0112], ["C", 0.1691, 0.1695, 0.0103], ["C", 0.3352, 0.5014, 0.0125], ["C", 0.4981, 0.8313, 0.0105], ["C", 0.5008, 0.3377, 0.0121], ["C", 0.6705, 0.6683, 0.0126], ["C", 0.832, 0.9981, 0.0109], ["C", 0.6669, 0.1681, 0.0115], ["C", 0.8315, 0.4981, 0.0112], ["C", 0.0028, 0.8348, 0.0109], ["C", 0.9991, 0.3312, 0.0113], ["Si", 0.1653, 0.6658, 0.0458], ["Si", 0.3322, 0.0001, 0.0466], ["Si", 0.1667, 0.1674, 0.0456], ["Si", 0.3329, 0.4997, 0.0465], ["Si", 0.4996, 0.8322, 0.0466], ["Si", 0.5001, 0.3347, 0.0465], ["Si", 0.6683, 0.6673, 0.0466], ["Si", 0.8339, 0.9997, 0.0456], ["Si", 0.6677, 0.1677, 0.0467], ["Si", 0.8333, 0.5, 0.046], ["Si", 0.0002, 0.8333, 0.0456], ["Si", 0.0001, 0.3329, 0.0457], ["C", 0.1667, 0.5, 0.0577], ["C", 0.3333, 0.8333, 0.0577], ["C", 0.1667, 1.0, 0.0577], ["C", 0.3333, 0.3333, 0.0577], ["C", 0.5, 0.6667, 0.0577], ["C", 0.5, 0.1667, 0.0577], ["C", 0.6667, 0.5, 0.0577], ["C", 0.8333, 0.8333, 0.0577], ["C", 0.6667, 1.0, 0.0577], ["C", 0.8333, 0.3333, 0.0577], ["C", 0.0, 0.6667, 0.0577], ["C", 0.0, 0.1667, 0.0577], ["Si", 0.1667, 0.5, 0.0924], ["Si", 0.3333, 0.8333, 0.0924], ["Si", 0.1667, 1.0, 0.0924], ["Si", 0.3333, 0.3333, 0.0924], ["Si", 0.5, 0.6667, 0.0924], ["Si", 0.5, 0.1667, 0.0924], ["Si", 0.6667, 0.5, 0.0924], ["Si", 0.8333, 0.8333, 0.0924], ["Si", 0.6667, 1.0, 0.0924], ["Si", 0.8333, 0.3333, 0.0924], ["Si", 0.0, 0.6667, 0.0924], ["Si", 0.0, 0.1667, 0.0924], ["C", 0.1667, 0.6667, 0.104], ["C", 0.3333, 0.0, 0.104], ["C", 0.1667, 0.1667, 0.104], ["C", 0.3333, 0.5, 0.104], ["C", 0.5, 0.8333, 0.104], ["C", 0.5, 0.3333, 0.104], ["C", 0.6667, 0.6667, 0.104], ["C", 0.8333, 0.0, 0.104], ["C", 0.6667, 0.1667, 0.104], ["C", 0.8333, 0.5, 0.104], ["C", 0.0, 0.8333, 0.104], ["C", 0.0, 0.3333, 0.104], ["Si", 0.1667, 0.6667, 0.1387], ["Si", 0.3333, 0.0, 0.1387], ["Si", 0.1667, 0.1667, 0.1387], ["Si", 0.3333, 0.5, 0.1387], ["Si", 0.5, 0.8333, 0.1387], ["Si", 0.5, 0.3333, 0.1387], ["Si", 0.6667, 0.6667, 0.1387], ["Si", 0.8333, 0.0, 0.1387], ["Si", 0.6667, 0.1667, 0.1387], ["Si", 0.8333, 0.5, 0.1387], ["Si", 0.0, 0.8333, 0.1387], ["Si", 0.0, 0.3333, 0.1387], ["C", 1.0, 0.5, 0.1501], ["C", 0.1667, 0.8333, 0.1501], ["C", 0.0, 0.0, 0.1501], ["C", 0.1667, 0.3333, 0.1501], ["C", 0.3333, 0.6667, 0.1501], ["C", 0.3333, 0.1667, 0.1501], ["C", 0.5, 0.5, 0.1501], ["C", 0.6667, 0.8333, 0.1501], ["C", 0.5, 1.0, 0.1501], ["C", 0.6667, 0.3333, 0.1501], ["C", 0.8333, 0.6667, 0.1501], ["C", 0.8333, 0.1667, 0.1501], ["Si", 1.0, 0.5, 0.1849], ["Si", 0.1667, 0.8333, 0.1849], ["Si", 0.0, 0.0, 0.1849], ["Si", 0.1667, 0.3333, 0.1849], ["Si", 0.3333, 0.6667, 0.1849], ["Si", 0.3333, 0.1667, 0.1849], ["Si", 0.5, 0.5, 0.1849], ["Si", 0.6667, 0.8333, 0.1849], ["Si", 0.5, 1.0, 0.1849], ["Si", 0.6667, 0.3333, 0.1849], ["Si", 0.8333, 0.6667, 0.1849], ["Si", 0.8333, 0.1667, 0.1849], ["C", 0.1667, 0.6667, 0.1964], ["C", 0.3333, 0.0, 0.1964], ["C", 0.1667, 0.1667, 0.1964], ["C", 0.3333, 0.5, 0.1964], ["C", 0.5, 0.8333, 0.1964], ["C", 0.5, 0.3333, 0.1964], ["C", 0.6667, 0.6667, 0.1964], ["C", 0.8333, 0.0, 0.1964], ["C", 0.6667, 0.1667, 0.1964], ["C", 0.8333, 0.5, 0.1964], ["C", 0.0, 0.8333, 0.1964], ["C", 0.0, 0.3333, 0.1964], ["H", 0.1667, 0.6667, 0.2161], ["H", 0.3333, 0.0, 0.2161], ["H", 0.1667, 0.1667, 0.2161], ["H", 0.3333, 0.5, 0.2161], ["H", 0.5, 0.8333, 0.2161], ["H", 0.5, 0.3333, 0.2161], ["H", 0.6667, 0.6667, 0.2161], ["H", 0.8333, 0.0, 0.2161], ["H", 0.6667, 0.1667, 0.2161], ["H", 0.8333, 0.5, 0.2161], ["H", 0.0, 0.8333, 0.2161], ["H", 0.0, 0.3333, 0.2161], ["O", 0.3434, 0.6679, 0.535], ["O", 0.1955, 0.2806, 0.738], ["O", 0.9339, 0.9887, 0.5917], ["O", 0.3182, 0.6367, 0.9704], ["B", 0.5278, 0.3749, 0.7118], ["O", 0.6822, 0.6823, 0.5671], ["O", 0.1923, 0.5074, 0.9348], ["O", 0.6958, 0.203, 0.6769], ["O", 0.604, 0.9215, 0.6108], ["O", 0.1932, 0.4125, 0.783], ["O", 0.3801, 0.2936, 0.7112], ["Ca", 0.703, 0.7679, 0.6035], ["B", 0.0675, 0.6062, 0.6724], ["O", 0.5198, 0.5301, 0.9709], ["B", 0.2121, 0.8502, 0.5888], ["O", 0.4496, 0.4758, 0.6428], ["B", 0.5048, 0.2589, 0.9593], ["Ca", 0.5132, 0.841, 0.5603], ["O", 0.0966, 0.5595, 0.6499], ["B", 0.6131, 0.6623, 0.96], ["O", 0.3431, 0.668, 0.7791], ["B", 0.7256, 0.2456, 0.5972], ["O", 0.5953, 0.5153, 0.7209], ["O", 0.9369, 0.7493, 0.9303], ["B", 0.5655, 0.6267, 0.714], ["O", 0.4327, 0.6793, 0.5994], ["O", 0.258, 0.1086, 0.9127], ["O", 0.1405, 0.8227, 0.5349], ["Ca", 0.5495, 0.0249, 0.6478], ["O", 0.2139, 0.878, 0.7577], ["O", 0.825, 0.2944, 0.742], ["O", 0.618, 0.257, 0.5847], ["O", 0.8263, 0.155, 0.532], ["O", 0.8791, 0.9388, 0.752], ["O", 0.0051, 0.0089, 0.9692], ["O", 0.9532, 0.7917, 0.7255], ["O", 0.0925, 0.6257, 0.7497], ["B", 0.9304, 0.4584, 0.8883], ["Ca", 0.2605, 0.5043, 0.6307], ["Ca", 0.0912, 0.6623, 0.941], ["O", 0.6868, 0.5784, 0.6251], ["Ca", 0.1505, 0.1269, 0.6137], ["O", 0.1839, 0.0571, 0.778], ["O", 0.108, 0.7492, 0.6741], ["B", 0.788, 0.0744, 0.8053], ["O", 0.9125, 0.1827, 0.8099], ["Ca", 0.8479, 0.1068, 0.6138], ["O", 0.2258, 0.967, 0.6018], ["Ca", 0.8812, 0.5189, 0.7227], ["Ca", 0.0679, 0.1782, 0.7735], ["O", 0.1611, 0.3358, 0.5349], ["O", 0.1834, 0.3702, 0.9698], ["O", 0.1773, 0.5695, 0.8129], ["O", 0.8373, 0.6612, 0.9702], ["Ca", 0.2016, 0.9341, 0.6996], ["B", 0.5866, 0.1943, 0.6905], ["B", 0.3186, 0.1155, 0.6541], ["B", 0.675, 0.6739, 0.5418], ["B", 0.1907, 0.7614, 0.7417], ["B", 0.7993, 0.6729, 0.7919], ["Ca", 0.9084, 0.3348, 0.6563], ["O", 0.357, 0.2067, 0.5344], ["O", 0.6111, 0.677, 0.6906], ["O", 0.3678, 0.8038, 0.6296], ["B", 0.9152, 0.8651, 0.7387], ["O", 0.5016, 0.6782, 0.7293], ["O", 0.3717, 0.1891, 0.9702], ["O", 0.8174, 0.1606, 0.9695], ["B", 0.2429, 0.5475, 0.7925], ["O", 0.6698, 0.9669, 0.7998], ["O", 0.2709, 0.7891, 0.7213], ["O", 0.5199, 0.0316, 0.5356], ["O", 0.6338, 0.7276, 0.6487], ["B", 0.2146, 0.011, 0.7579], ["B", 0.0361, 0.2208, 0.8895], ["B", 0.8248, 0.6934, 0.9456], ["O", 0.9877, 0.5019, 0.6893], ["O", 0.6663, 0.8035, 0.5319], ["B", 0.3761, 0.1816, 0.9228], ["O", 0.5015, 0.2574, 0.9332], ["Ca", 0.1436, 0.7759, 0.6334], ["O", 0.807, 0.6728, 0.5317], ["O", 0.6861, 0.6691, 0.7844], ["O", 0.9905, 0.4909, 0.9697], ["O", 0.9992, 0.9997, 0.534], ["Ca", 0.3854, 0.1011, 0.5679], ["O", 0.9338, 0.4595, 0.8653], ["O", 0.4554, 0.068, 0.692], ["O", 0.6353, 0.3187, 0.9702], ["O", 0.1883, 0.0465, 0.6608], ["O", 0.961, 0.4778, 0.5335], ["O", 0.2475, 0.0839, 0.7348], ["Ca", 0.9598, 0.3109, 0.9414], ["Ca", 0.5312, 0.3517, 0.6143], ["Ca", 0.1375, 0.7267, 0.791], ["O", 0.0753, 0.2742, 0.8686], ["Ca", 0.502, 0.895, 0.7106], ["O", 0.9126, 0.6753, 0.7992], ["B", 0.5875, 0.5842, 0.6402], ["O", 0.184, 0.8385, 0.969], ["O", 0.9927, 0.1641, 0.9106], ["B", 0.463, 0.801, 0.613], ["Ca", 0.9785, 0.1555, 0.5585], ["O", 0.6466, 0.0257, 0.7429], ["O", 0.3257, 0.8613, 0.5755], ["Ca", 0.9608, 0.8276, 0.5621], ["O", 0.617, 0.3236, 0.7043], ["B", 0.6095, 0.765, 0.6718], ["B", 0.7362, 0.1609, 0.7424], ["Ca", 0.0306, 0.99, 0.9312], ["Ca", 0.7433, 0.2844, 0.5485], ["O", 0.6457, 0.7928, 0.9706], ["B", 0.2719, 0.2248, 0.729], ["O", 0.6869, 0.6669, 0.9391], ["O", 0.9285, 0.4564, 0.9116], ["Ca", 0.2522, 0.5212, 0.7442], ["O", 0.5916, 0.8791, 0.6748], ["O", 0.4395, 0.1725, 0.6435], ["O", 0.3329, 0.2749, 0.5897], ["O", 0.7302, 0.2389, 0.6224], ["O", 0.5454, 0.5358, 0.5317], ["O", 0.8293, 0.2355, 0.5828], ["B", 0.2348, 0.5063, 0.9574], ["Ca", 0.0329, 0.3829, 0.8359], ["Ca", 0.5895, 0.798, 0.769], ["Ca", 0.1495, 0.6436, 0.5557], ["Ca", 0.3624, 0.4054, 0.5572], ["O", 0.0784, 0.7238, 0.5893], ["O", 0.0556, 0.2665, 0.6315]]}, "structure_after_r2scan": {"lattice_angstrom": [[9.228, 5.328, 0.0], [-9.228, 5.328, 0.0], [0.0, 0.0, 54.48]], "sites_fractional": [["Si", 0.9936, 0.4932, 0.504], ["Si", 0.1626, 0.832, 0.5053], ["Si", 0.001, 0.9989, 0.5041], ["Si", 0.1659, 0.333, 0.5049], ["Si", 0.336, 0.6666, 0.5047], ["Si", 0.334, 0.1703, 0.5047], ["Si", 0.5072, 0.5076, 0.5016], ["Si", 0.6679, 0.831, 0.5021], ["Si", 0.4997, 0.0029, 0.5055], ["Si", 0.6655, 0.3351, 0.4947], ["Si", 0.8306, 0.6701, 0.5016], ["Si", 0.8367, 0.1629, 0.5025], ["C", 0.165, 0.6642, 0.4933], ["C", 0.3325, 0.0008, 0.4934], ["C", 0.1672, 0.1676, 0.4924], ["C", 0.3345, 0.4998, 0.4923], ["C", 0.5011, 0.8365, 0.4926], ["C", 0.4988, 0.3352, 0.4908], ["C", 0.6677, 0.6686, 0.4891], ["C", 0.8341, 0.9975, 0.4911], ["C", 0.6674, 0.1673, 0.4918], ["C", 0.8333, 0.5027, 0.4909], ["C", 0.0003, 0.8331, 0.4915], ["C", 0.0004, 0.3325, 0.4916], ["Si", 0.1667, 0.6661, 0.458], ["Si", 0.3321, 0.9991, 0.458], ["Si", 0.1663, 0.1663, 0.4576], ["Si", 0.333, 0.5, 0.4574], ["Si", 0.4994, 0.8337, 0.4576], ["Si", 0.4985, 0.3333, 0.4559], ["Si", 0.6668, 0.6677, 0.4558], ["Si", 0.8342, 0.9994, 0.4569], ["Si", 0.6665, 0.1657, 0.4562], ["Si", 0.8344, 0.5014, 0.4558], ["Si", 0.0004, 0.834, 0.4571], ["Si", 0.0013, 0.3333, 0.4572], ["C", 0.1667, 0.5, 0.4453], ["C", 0.3333, 0.8333, 0.4453], ["C", 0.1667, 1.0, 0.4453], ["C", 0.3333, 0.3333, 0.4453], ["C", 0.5, 0.6667, 0.4453], ["C", 0.5, 0.1667, 0.4453], ["C", 0.6667, 0.5, 0.4453], ["C", 0.8333, 0.8333, 0.4453], ["C", 0.6667, 1.0, 0.4453], ["C", 0.8333, 0.3333, 0.4453], ["C", 0.0, 0.6667, 0.4453], ["C", 0.0, 0.1667, 0.4453], ["Si", 0.1667, 0.5, 0.4106], ["Si", 0.3333, 0.8333, 0.4106], ["Si", 0.1667, 1.0, 0.4106], ["Si", 0.3333, 0.3333, 0.4106], ["Si", 0.5, 0.6667, 0.4106], ["Si", 0.5, 0.1667, 0.4106], ["Si", 0.6667, 0.5, 0.4106], ["Si", 0.8333, 0.8333, 0.4106], ["Si", 0.6667, 1.0, 0.4106], ["Si", 0.8333, 0.3333, 0.4106], ["Si", 0.0, 0.6667, 0.4106], ["Si", 0.0, 0.1667, 0.4106], ["C", 0.1667, 0.6667, 0.399], ["C", 0.3333, 0.0, 0.399], ["C", 0.1667, 0.1667, 0.399], ["C", 0.3333, 0.5, 0.399], ["C", 0.5, 0.8333, 0.399], ["C", 0.5, 0.3333, 0.399], ["C", 0.6667, 0.6667, 0.399], ["C", 0.8333, 0.0, 0.399], ["C", 0.6667, 0.1667, 0.399], ["C", 0.8333, 0.5, 0.399], ["C", 0.0, 0.8333, 0.399], ["C", 0.0, 0.3333, 0.399], ["Si", 0.1667, 0.6667, 0.3644], ["Si", 0.3333, 0.0, 0.3644], ["Si", 0.1667, 0.1667, 0.3644], ["Si", 0.3333, 0.5, 0.3644], ["Si", 0.5, 0.8333, 0.3644], ["Si", 0.5, 0.3333, 0.3644], ["Si", 0.6667, 0.6667, 0.3644], ["Si", 0.8333, 0.0, 0.3644], ["Si", 0.6667, 0.1667, 0.3644], ["Si", 0.8333, 0.5, 0.3644], ["Si", 0.0, 0.8333, 0.3644], ["Si", 0.0, 0.3333, 0.3644], ["C", 1.0, 0.5, 0.3529], ["C", 0.1667, 0.8333, 0.3529], ["C", 0.0, 0.0, 0.3529], ["C", 0.1667, 0.3333, 0.3529], ["C", 0.3333, 0.6667, 0.3529], ["C", 0.3333, 0.1667, 0.3529], ["C", 0.5, 0.5, 0.3529], ["C", 0.6667, 0.8333, 0.3529], ["C", 0.5, 1.0, 0.3529], ["C", 0.6667, 0.3333, 0.3529], ["C", 0.8333, 0.6667, 0.3529], ["C", 0.8333, 0.1667, 0.3529], ["Si", 1.0, 0.5, 0.3181], ["Si", 0.1667, 0.8333, 0.3181], ["Si", 0.0, 0.0, 0.3181], ["Si", 0.1667, 0.3333, 0.3181], ["Si", 0.3333, 0.6667, 0.3181], ["Si", 0.3333, 0.1667, 0.3181], ["Si", 0.5, 0.5, 0.3181], ["Si", 0.6667, 0.8333, 0.3181], ["Si", 0.5, 1.0, 0.3181], ["Si", 0.6667, 0.3333, 0.3181], ["Si", 0.8333, 0.6667, 0.3181], ["Si", 0.8333, 0.1667, 0.3181], ["C", 0.1667, 0.6667, 0.3066], ["C", 0.3333, 0.0, 0.3066], ["C", 0.1667, 0.1667, 0.3066], ["C", 0.3333, 0.5, 0.3066], ["C", 0.5, 0.8333, 0.3066], ["C", 0.5, 0.3333, 0.3066], ["C", 0.6667, 0.6667, 0.3066], ["C", 0.8333, 0.0, 0.3066], ["C", 0.6667, 0.1667, 0.3066], ["C", 0.8333, 0.5, 0.3066], ["C", 0.0, 0.8333, 0.3066], ["C", 0.0, 0.3333, 0.3066], ["H", 0.1667, 0.6667, 0.2869], ["H", 0.3333, 0.0, 0.2869], ["H", 0.1667, 0.1667, 0.2869], ["H", 0.3333, 0.5, 0.2869], ["H", 0.5, 0.8333, 0.2869], ["H", 0.5, 0.3333, 0.2869], ["H", 0.6667, 0.6667, 0.2869], ["H", 0.8333, 0.0, 0.2869], ["H", 0.6667, 0.1667, 0.2869], ["H", 0.8333, 0.5, 0.2869], ["H", 0.0, 0.8333, 0.2869], ["H", 0.0, 0.3333, 0.2869], ["Si", 0.9967, 0.4938, 0.9987], ["Si", 0.1641, 0.8311, 0.9973], ["Si", 0.9991, 0.0019, 0.9983], ["Si", 0.1697, 0.3379, 0.0004], ["Si", 0.3267, 0.6603, 0.0002], ["Si", 0.3378, 0.1716, 0.0001], ["Si", 0.5029, 0.5063, 0.0011], ["Si", 0.6674, 0.8292, 1.0], ["Si", 0.5003, 0.0003, 0.006], ["Si", 0.6639, 0.3342, 0.0006], ["Si", 0.8361, 0.6671, 0.0], ["Si", 0.8315, 0.1631, 0.9984], ["C", 0.1638, 0.6657, 0.0108], ["C", 0.332, 0.0002, 0.0106], ["C", 0.1696, 0.1688, 0.0104], ["C", 0.3354, 0.5015, 0.0125], ["C", 0.498, 0.8308, 0.0105], ["C", 0.5, 0.3369, 0.012], ["C", 0.6701, 0.6675, 0.0125], ["C", 0.8308, 0.9976, 0.011], ["C", 0.6664, 0.168, 0.0116], ["C", 0.8321, 0.498, 0.0111], ["C", 0.0017, 0.8351, 0.0107], ["C", 0.9992, 0.33, 0.0114], ["Si", 0.1651, 0.6659, 0.0455], ["Si", 0.332, 0.9996, 0.0464], ["Si", 0.1671, 0.1673, 0.0456], ["Si", 0.3331, 0.4998, 0.0466], ["Si", 0.4996, 0.8323, 0.0466], ["Si", 0.4998, 0.3347, 0.0464], ["Si", 0.6683, 0.6672, 0.0465], ["Si", 0.8334, 0.9992, 0.0456], ["Si", 0.6675, 0.1675, 0.0467], ["Si", 0.8333, 0.4998, 0.0459], ["Si", 0.0, 0.8333, 0.0454], ["Si", 1.0, 0.3324, 0.0457], ["C", 0.1667, 0.5, 0.0577], ["C", 0.3333, 0.8333, 0.0577], ["C", 0.1667, 1.0, 0.0577], ["C", 0.3333, 0.3333, 0.0577], ["C", 0.5, 0.6667, 0.0577], ["C", 0.5, 0.1667, 0.0577], ["C", 0.6667, 0.5, 0.0577], ["C", 0.8333, 0.8333, 0.0577], ["C", 0.6667, 1.0, 0.0577], ["C", 0.8333, 0.3333, 0.0577], ["C", 0.0, 0.6667, 0.0577], ["C", 0.0, 0.1667, 0.0577], ["Si", 0.1667, 0.5, 0.0924], ["Si", 0.3333, 0.8333, 0.0924], ["Si", 0.1667, 1.0, 0.0924], ["Si", 0.3333, 0.3333, 0.0924], ["Si", 0.5, 0.6667, 0.0924], ["Si", 0.5, 0.1667, 0.0924], ["Si", 0.6667, 0.5, 0.0924], ["Si", 0.8333, 0.8333, 0.0924], ["Si", 0.6667, 1.0, 0.0924], ["Si", 0.8333, 0.3333, 0.0924], ["Si", 0.0, 0.6667, 0.0924], ["Si", 0.0, 0.1667, 0.0924], ["C", 0.1667, 0.6667, 0.104], ["C", 0.3333, 0.0, 0.104], ["C", 0.1667, 0.1667, 0.104], ["C", 0.3333, 0.5, 0.104], ["C", 0.5, 0.8333, 0.104], ["C", 0.5, 0.3333, 0.104], ["C", 0.6667, 0.6667, 0.104], ["C", 0.8333, 0.0, 0.104], ["C", 0.6667, 0.1667, 0.104], ["C", 0.8333, 0.5, 0.104], ["C", 0.0, 0.8333, 0.104], ["C", 0.0, 0.3333, 0.104], ["Si", 0.1667, 0.6667, 0.1387], ["Si", 0.3333, 0.0, 0.1387], ["Si", 0.1667, 0.1667, 0.1387], ["Si", 0.3333, 0.5, 0.1387], ["Si", 0.5, 0.8333, 0.1387], ["Si", 0.5, 0.3333, 0.1387], ["Si", 0.6667, 0.6667, 0.1387], ["Si", 0.8333, 0.0, 0.1387], ["Si", 0.6667, 0.1667, 0.1387], ["Si", 0.8333, 0.5, 0.1387], ["Si", 0.0, 0.8333, 0.1387], ["Si", 0.0, 0.3333, 0.1387], ["C", 1.0, 0.5, 0.1501], ["C", 0.1667, 0.8333, 0.1501], ["C", 0.0, 0.0, 0.1501], ["C", 0.1667, 0.3333, 0.1501], ["C", 0.3333, 0.6667, 0.1501], ["C", 0.3333, 0.1667, 0.1501], ["C", 0.5, 0.5, 0.1501], ["C", 0.6667, 0.8333, 0.1501], ["C", 0.5, 1.0, 0.1501], ["C", 0.6667, 0.3333, 0.1501], ["C", 0.8333, 0.6667, 0.1501], ["C", 0.8333, 0.1667, 0.1501], ["Si", 1.0, 0.5, 0.1849], ["Si", 0.1667, 0.8333, 0.1849], ["Si", 0.0, 0.0, 0.1849], ["Si", 0.1667, 0.3333, 0.1849], ["Si", 0.3333, 0.6667, 0.1849], ["Si", 0.3333, 0.1667, 0.1849], ["Si", 0.5, 0.5, 0.1849], ["Si", 0.6667, 0.8333, 0.1849], ["Si", 0.5, 1.0, 0.1849], ["Si", 0.6667, 0.3333, 0.1849], ["Si", 0.8333, 0.6667, 0.1849], ["Si", 0.8333, 0.1667, 0.1849], ["C", 0.1667, 0.6667, 0.1964], ["C", 0.3333, 0.0, 0.1964], ["C", 0.1667, 0.1667, 0.1964], ["C", 0.3333, 0.5, 0.1964], ["C", 0.5, 0.8333, 0.1964], ["C", 0.5, 0.3333, 0.1964], ["C", 0.6667, 0.6667, 0.1964], ["C", 0.8333, 0.0, 0.1964], ["C", 0.6667, 0.1667, 0.1964], ["C", 0.8333, 0.5, 0.1964], ["C", 0.0, 0.8333, 0.1964], ["C", 0.0, 0.3333, 0.1964], ["H", 0.1667, 0.6667, 0.2161], ["H", 0.3333, 0.0, 0.2161], ["H", 0.1667, 0.1667, 0.2161], ["H", 0.3333, 0.5, 0.2161], ["H", 0.5, 0.8333, 0.2161], ["H", 0.5, 0.3333, 0.2161], ["H", 0.6667, 0.6667, 0.2161], ["H", 0.8333, 0.0, 0.2161], ["H", 0.6667, 0.1667, 0.2161], ["H", 0.8333, 0.5, 0.2161], ["H", 0.0, 0.8333, 0.2161], ["H", 0.0, 0.3333, 0.2161], ["O", 0.3443, 0.6669, 0.5345], ["O", 0.1762, 0.229, 0.7386], ["O", 0.9318, 0.9681, 0.5909], ["O", 0.3166, 0.6356, 0.9703], ["B", 0.4725, 0.3085, 0.7095], ["O", 0.6777, 0.672, 0.5667], ["O", 0.1993, 0.4993, 0.9348], ["O", 0.6911, 0.1793, 0.677], ["O", 0.5957, 0.8873, 0.6108], ["O", 0.1927, 0.3629, 0.7845], ["O", 0.3312, 0.1942, 0.7098], ["Ca", 0.6898, 0.7327, 0.604], ["B", 0.0568, 0.5761, 0.672], ["O", 0.5189, 0.5284, 0.9708], ["B", 0.2135, 0.8348, 0.5895], ["O", 0.4215, 0.4235, 0.6416], ["B", 0.5068, 0.2538, 0.9591], ["Ca", 0.5157, 0.8338, 0.5597], ["O", 0.0827, 0.5326, 0.6489], ["B", 0.6139, 0.6604, 0.9599], ["O", 0.3299, 0.6193, 0.7806], ["B", 0.7147, 0.2146, 0.5966], ["O", 0.5001, 0.4367, 0.7205], ["O", 0.9355, 0.7294, 0.9301], ["B", 0.5193, 0.5714, 0.7134], ["O", 0.4184, 0.6456, 0.5997], ["O", 0.2926, 0.0438, 0.9118], ["O", 0.1468, 0.8251, 0.535], ["Ca", 0.5467, 0.9889, 0.6482], ["O", 0.1791, 0.8157, 0.7595], ["O", 0.7879, 0.2553, 0.7434], ["O", 0.6088, 0.228, 0.584], ["O", 0.8281, 0.1514, 0.5318], ["O", 0.8536, 0.8841, 0.7556], ["O", 0.0027, 0.0169, 0.9694], ["O", 0.8888, 0.7041, 0.7306], ["O", 0.0916, 0.5739, 0.7479], ["B", 0.9299, 0.3934, 0.8888], ["Ca", 0.2457, 0.4746, 0.6301], ["Ca", 0.0864, 0.6385, 0.9404], ["O", 0.6618, 0.5369, 0.6247], ["Ca", 0.1435, 0.1044, 0.6129], ["O", 0.1757, 0.0091, 0.7801], ["O", 0.0972, 0.7188, 0.6745], ["B", 0.788, 0.0167, 0.8084], ["O", 0.9165, 0.1201, 0.8118], ["Ca", 0.8386, 0.0767, 0.6127], ["O", 0.2284, 0.9499, 0.6031], ["Ca", 0.8776, 0.4771, 0.7229], ["Ca", 0.0611, 0.1285, 0.7756], ["O", 0.1624, 0.3335, 0.5348], ["O", 0.1892, 0.368, 0.9703], ["O", 0.1624, 0.5125, 0.814], ["O", 0.8366, 0.6607, 0.9703], ["Ca", 0.2089, 0.9121, 0.6979], ["B", 0.5748, 0.1626, 0.6892], ["B", 0.3136, 0.0782, 0.6519], ["B", 0.6721, 0.6667, 0.5413], ["B", 0.1784, 0.7168, 0.7417], ["B", 0.7605, 0.599, 0.7892], ["Ca", 0.8978, 0.307, 0.655], ["O", 0.3593, 0.2041, 0.5337], ["O", 0.5611, 0.6106, 0.6896], ["O", 0.3609, 0.7741, 0.6303], ["B", 0.8713, 0.7939, 0.7431], ["O", 0.4871, 0.6478, 0.7298], ["O", 0.371, 0.1845, 0.9694], ["O", 0.8133, 0.1573, 0.9697], ["B", 0.2347, 0.4968, 0.7942], ["O", 0.6651, 0.9155, 0.8032], ["O", 0.2632, 0.7677, 0.7219], ["O", 0.5178, 0.0238, 0.5352], ["O", 0.5971, 0.6769, 0.6483], ["B", 0.1831, 0.949, 0.7596], ["B", 0.0871, 0.1839, 0.8925], ["B", 0.8232, 0.6853, 0.9453], ["O", 0.9805, 0.4691, 0.6887], ["O", 0.6658, 0.7987, 0.5318], ["B", 0.4013, 0.1432, 0.9214], ["O", 0.5115, 0.2435, 0.9331], ["Ca", 0.1384, 0.7538, 0.6335], ["O", 0.8046, 0.6671, 0.5313], ["O", 0.6491, 0.6049, 0.7838], ["O", 0.9926, 0.4813, 0.9695], ["O", 0.9987, 0.9945, 0.5337], ["Ca", 0.3753, 0.0777, 0.5649], ["O", 0.9336, 0.3792, 0.8659], ["O", 0.4523, 0.0281, 0.6911], ["O", 0.6355, 0.3191, 0.9704], ["O", 0.1811, 0.0055, 0.6571], ["O", 0.9584, 0.4748, 0.5333], ["O", 0.188, 0.0077, 0.7358], ["Ca", 0.9816, 0.2773, 0.9428], ["Ca", 0.515, 0.3098, 0.6136], ["Ca", 0.1047, 0.6518, 0.7908], ["O", 0.1118, 0.224, 0.8705], ["Ca", 0.4945, 0.8594, 0.7117], ["O", 0.8735, 0.5941, 0.7939], ["B", 0.5576, 0.5358, 0.6394], ["O", 0.1716, 0.8388, 0.9678], ["O", 0.0577, 0.1434, 0.9146], ["B", 0.4531, 0.768, 0.6132], ["Ca", 0.9803, 0.1486, 0.5578], ["O", 0.6247, 0.9847, 0.7463], ["O", 0.3266, 0.8461, 0.576], ["Ca", 0.9584, 0.8191, 0.5613], ["O", 0.5822, 0.2892, 0.7008], ["B", 0.5798, 0.7138, 0.6718], ["B", 0.7064, 0.1211, 0.7451], ["Ca", 0.0923, 0.9641, 0.9393], ["Ca", 0.7442, 0.2766, 0.5487], ["O", 0.6448, 0.7905, 0.9704], ["B", 0.2304, 0.1528, 0.7292], ["O", 0.6874, 0.6636, 0.939], ["O", 0.9284, 0.4059, 0.9117], ["Ca", 0.2515, 0.4718, 0.7461], ["O", 0.5835, 0.8387, 0.6762], ["O", 0.4414, 0.1405, 0.6442], ["O", 0.3229, 0.249, 0.5882], ["O", 0.7165, 0.2034, 0.6218], ["O", 0.5425, 0.5308, 0.5313], ["O", 0.8209, 0.2088, 0.5824], ["B", 0.24, 0.5033, 0.9577], ["Ca", 0.0512, 0.3199, 0.8383], ["Ca", 0.5745, 0.758, 0.7708], ["Ca", 0.1505, 0.6381, 0.5548], ["Ca", 0.3631, 0.3943, 0.5572], ["O", 0.0791, 0.7091, 0.5894], ["O", 0.0439, 0.2404, 0.6303]]}, "definitions": "The barrier for holes is the channel's valence edge less the insulator's, and that for electrons is the insulator's conduction edge less the channel's. By our own rule, the glass's valence edge passes over one filled level for every 20 anions, which in oxides usually puts it 0.2 to 0.7 eV under the highest, and with nitrogen can put it further. Its conduction edge passes over up to as many empty levels that are spread over fewer than ten atoms.", "run_times": ["r²SCAN and HSE06 on the channel's crystal (8 atoms): 8 s on 16 vCPUs (Intel Xeon).", "melt, quench and vibrations of the glass with PET-MAD, 6 runs (126 atoms): 2,785 to 2,914 s each on 4 vCPUs (AMD EPYC).", "r²SCAN relaxation of the glass in the DFT code, 6 runs (126 atoms): 351 to 1,269 s each on 16 vCPUs (AMD EPYC).", "levels of the glass in the DFT code, once with HSE06 and twice with dielectric-dependent PBE0, 6 runs (126 atoms): 346 to 601 s each on 16 vCPUs (AMD EPYC, Intel Xeon).", "melt and quench of the insulator on the channel with PET-MAD, 10 runs (297 atoms): 1,559 to 2,600 s each on 16 vCPUs (AMD EPYC).", "r²SCAN relaxation of the stack in the DFT code, 10 runs (393 atoms): 287 to 951 s each on 16 vCPUs (AMD EPYC, Intel Xeon)."]}